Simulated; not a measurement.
{"formula": "SrBi2Nb2O9", "space_group": "Cmc2_1", "property": "the electronic and static permittivities, Born charges and optical vibrations at Γ", "method": {"name": "the dielectric response, starting from the crystal as relaxed in B3LYP", "program": "our DFT code", "run_in": "B3LYP", "by_quantity": ["birefringence: B3LYP, of the electrons alone, at long wavelengths; in size", "refractive index: B3LYP, of the electrons alone, at long wavelengths"], "in_general": "Perturbation theory gives the electronic permittivity and, except in most magnets, the Born charges. Where it can't take the ground state's functional, another stands in. Harmonic vibrations give the ions' part. Against measurements, r²SCAN's electronic permittivity was typically 5% off (HSE06's 2%), at worst 31% high or 66% low, and the top frequency 3%. Across 120 crystals, r²SCAN's static permittivity was typically 4% off below 20, and 21% above. Our DFT code gives the electrons' response and force constants. A repeat uses VASP. Our own scripts take slopes where runs give only forces or Berry phases, impose symmetry and sum rules, find the modes, and apply Gonze and Lee's formulas.", "caveats": ["Our DFT code calculated the response to a field and the vibrations at Γ by perturbation theory in B3LYP, for the relaxed crystal. The force constants come from a coarser k-mesh than usual, and are corrected by the change that r²SCAN shows between the two. The field's k-mesh was a little too coarse. So the response is corrected by two thirds of the change that r²SCAN shows from that mesh to a converged one, since HSE06's electronic permittivity changed by about that share in our tests.", "Those differ slightly, which adds to the error of any difference between the runs, and can by itself fail a check."]}, "structure": {"cell": {"a": 25.487, "b": 5.632, "c": 5.702}, "sites": [["Sr", "4a", 0, 0.2504, 0], ["Bi", "8b", 0.2001, 0.2167, 0.1073], ["Nb", "8b", 0.0814, 0.2508, 0.4982], ["O", "4a", 0, 0.2983, 0.4546], ["O", "8b", 0.0659, 0.0189, 0.7293], ["O", "8b", 0.0829, 0.4828, 0.1982], ["O", "8b", 0.1531, 0.1833, 0.4564], ["O", "8b", 0.2516, 0.4696, 0.2947]], "relaxed_in": "B3LYP", "starting_structure": "a calculated one from the Materials Project"}, "values": {"electronic_permittivity": 4.85, "static_permittivity": 61.3, "refractive_index": 2.203, "birefringence": 0.045, "lowest_optical_vibration_at_Γ_in_cm⁻¹": 39, "highest_vibration_at_Γ_without_the_longitudinal_shift_in_cm⁻¹": 876, "highest_vibration_at_Γ_with_the_longitudinal_shift_in_cm⁻¹": 876}, "notes_on_the_results": {"notes": ["Our DFT code calculated the response to a field and the vibrations at Γ by perturbation theory in B3LYP, for the relaxed crystal. The force constants come from a coarser k-mesh than usual, and are corrected by the change that r²SCAN shows between the two. The field's k-mesh was a little too coarse. So the response is corrected by two thirds of the change that r²SCAN shows from that mesh to a converged one, since HSE06's electronic permittivity changed by about that share in our tests. Uncorrected, its mean is 4.80.", "Electronic permittivity ε∞, with the ions held: 4.94 along a, 4.87 along b and 4.75 along c, with a mean of 4.85. Well below the gap and above the vibrations, the mean gives a refractive index of 2.203, and the birefringence is 0.045.", "Born charges in e, as means over directions, with their range over an element's sites: Sr +2.53, Bi +4.36, Nb +7.24, O −3.07 to −2.69.", "Static permittivity, with the ions free and the cell held: 116 along a, 36.6 along b and 31.6 along c, with a mean of 61.3. Of the 56.5 that the ions add to the mean, 29.4 comes from the vibration at 49 cm⁻¹ (kinetic energy 47% Bi, 33% O and 12% Nb). The lowest vibration that adds 0.1 or more is at 39 cm⁻¹ (44% Bi, 25% Nb, 16% O and 14% Sr), and adds 2.37. The polar vibrations' mean frequency, weighted by what each adds and taken over inverse squares, is 60 cm⁻¹.", "Optical vibrations at Γ, without the longitudinal shift, run from 39 to 876 cm⁻¹, and number 81. The lowest one's kinetic energy is 44% Bi, 25% Nb, 16% O and 14% Sr, and the highest one's 98% O. With the field that a long polar wave brings, the polar vibrations reach 875 cm⁻¹ at most, so the highest frequency is still the 876 of one that isn't polar."]}, "run_times": {"this_calculation": ["Our DFT code, B3LYP DFPT Γ-point phonons with their ground state (28 atoms, 15 k-points): 98 min on 32 vCPUs (Intel Xeon).", "Our DFT code, r²SCAN DFPT Γ-point phonons with their ground state, 2 runs (28 atoms): 58 s (15 k-points) and 63 s (20 k-points) on 16 vCPUs (AMD EPYC).", "Our DFT code, B3LYP single point (28 atoms, 9 k-points): 20 s on 16 vCPUs (AMD EPYC).", "Our DFT code, B3LYP DFPT permittivity and Born charges with their ground state (28 atoms, 9 k-points): 4.3 min on 16 vCPUs (AMD EPYC).", "Our DFT code, r²SCAN DFPT permittivity and Born charges with their ground state (28 atoms, 9 k-points): 79 s on 16 vCPUs (Intel Xeon).", "Our DFT code, r²SCAN DFPT permittivity and Born charges with their ground state (28 atoms, 20 k-points, further k-points of its own for the field's response): 44 s on 16 vCPUs (Intel Xeon).", "Together these used 54 vCPU-hours."]}}